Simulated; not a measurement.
{"formula": "Sc2Rh4InGa", "space_group": "P4/mmm", "property": "optical response and colour of a metal", "method": {"name": "r²SCAN", "program": "dft", "known_error": "In our tests on 21 metals, its reflectance near 633 nm missed the measured one by 4 percentage points in the median, but by 19 to 28 in copper, TiN and AuAl₂, and in an earlier test by 38 in VN."}, "notes": ["The spectrum is that of independent particles, without local fields or spin–orbit coupling. The free electrons' damping isn't calculated, but taken as 0.1 eV. The transitions between bands are smeared by 0.1 eV, and their lifetimes, which would smooth peaks and dips, are left out.", "A reflectance is a flat surface's at normal incidence, and the colour is that of its mirror reflection in daylight. They and ε are means over polarisations. The film is free-standing and has that mean ε, and the sunlight is AM1.5G. The sphere is far smaller than the wavelength, and a value for a range is a mean over photon energy. The dip is the lowest clear local minimum from 390 to 750 nm, and its place is only rough.", "The lowest plasmon is taken as the first energy at which ε₁ rises through zero with an ε₂ under 2, or under 5 if that zero is sharp. The strongest peak of energy loss can lie far higher. Over 8 eV ε₁ often grazes zero, so the plasmon can be many eV wide, and another zero could have counted. Its energy hasn't been tested against measurement."], "structure": {"cell": {"a": 4.441, "c": 6.308}, "sites": [["Sc", "1a", 0, 0, 0], ["Sc", "1d", 0.5, 0.5, 0.5], ["Rh", "4i", 0, 0.5, 0.2405], ["In", "1b", 0, 0, 0.5], ["Ga", "1c", 0.5, 0.5, 0]], "relaxed_in": "r²SCAN", "starting_structure": "a calculated one from the Open Quantum Materials Database"}, "values": {"unscreened_plasma_energy_of_free_electrons_eV": 3.02, "polarisation_of_plasmon_and_onset": "none, as they are those of the mean ε", "lowest_plasmon_eV": 13.61, "interband_onset_eV": null, "reflectance_percent": {"450 nm": 45, "550 nm": 40, "633 nm": 54, "650 nm": 55}, "permittivity_at_633_nm": {"ε1": -2.7, "ε2": 17}, "dip_in_reflectance": {"wavelength_nm": 520, "reflectance_percent": 36}, "interband_ε2": {"0.5 eV": 45, "0.75 eV": 46, "1 eV": 40, "1.25 eV": 33, "1.5 eV": 28, "2 eV": 16, "3 eV": 12, "5 eV": 13}, "plasmonic_quality_−ε1/ε2_at_633_nm": 0.16, "colour_CIELAB": {"L*": 72, "a*": 13, "b*": 0, "C*": 13}, "sunlight_absorbed_by_an_opaque_piece_percent": 46, "daylight_through_a_10_nm_film_percent": 35, "width_of_hyperbolic_range_eV": 0.0, "absorption_of_a_small_sphere_in_water_um2_per_um3": {"400 to 700 nm": 16, "700 to 1350 nm": 4.8}, "mean_interband_ε2_from_800_to_2500_nm": 39}, "ground_state": {"method": "r²SCAN", "program": "dft", "energy_above_hull_meV_per_atom": 10, "magnetic_order": "none"}, "notes_on_the_results": {"notes": ["The free electrons' plasma energy is 3.02 eV (3.0 across c and 3.1 along c). The mean ε₁ first rises through zero at 0.41 eV, but with an ε₂ of 57 that is too damped to count as a plasmon. The lowest zero that is sharp, or has little loss, is the plasmon at 13.61 eV.", "Up to 8 eV, the mean ε₂ of the transitions between bands has local peaks of 15 at 2.7 eV, 16 at 3.9 eV and 16 at 4.8 eV. It is already over 1 at 0.3 eV, the lowest energy that is looked at, so no onset is given. A clear window, in which it stays under 1 just above the plasmon, is looked for only where the plasmon lies under 5 eV.", "Between 0.5 and 5 eV, a small sphere of it in water absorbs with its most prominent peak at 2.23 eV, where its cross-section for each volume is 20 μm² per μm³ and ε is 0.08 + 11i for the polarisation that absorbs most. By 5 eV that cross-section has risen further, to 41. The sphere's plasmon needs ε₁ near −3.5 and a small ε₂.", "From 1.31 eV to 1.51 eV, ε₁ is negative for one polarisation and positive for another. But to count as hyperbolic it has to be larger in size than ε₂ in both, and no such range is 0.05 eV wide. Within that stretch it comes nearest at 1.36 eV, where ε is 1.2 + 30i across c and −0.35 + 31i along c."]}, "run_times": {"this_property": ["r²SCAN single point with independent-particle optics (8 atoms, 490 k-points, 245-point k-mesh for the optics, 129 bands, k·p interpolation between the k-points): 73 s on 4 vCPUs (AMD EPYC)."]}}